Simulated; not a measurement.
{"formula": "NiPt", "space_group": "Pmmn", "property": "relaxed structure and formation energy", "method": {"name": "r²SCAN", "program": "dft", "known_error": "On magnetic metals in our tests, it missed measured formation enthalpies by 0.08 eV per atom and volumes by 2% on average. Its competing phases and elements may have used one too. Put on one zero, their energies agreed within 0.13 meV per atom in nine of ten, but about one magnetic run in fifty ended in another state."}, "notes": ["A learned potential took the relaxation's first steps, and DFT finished it. No distortion of lower symmetry was looked for, except any that an order of spins or orbitals brings, so the crystal may be unstable against one.", "The values with spin–orbit coupling rest on a further run, with no atom moved and the spins started along c. All the others leave it out.", "The hull is built from a list of measured and predicted phases of these elements, in the same method. Most of those were relaxed by a learned potential and then loosely by DFT, which in a few left the potential's cell as it was.", "In our tests the cohesive energies of 22 transition metals missed by 0.4 eV per atom on average, and a compound carries its elements' errors in proportion.", "The states at the Fermi level are averaged over about 0.1 eV.", "The formation energy is relative to ferromagnetic fcc Ni and fcc Pt.", "r²SCAN can give a metal moments that are too large, or that the real one lacks, and can choose the wrong order."], "structure": {"origin_choice": 2, "cell": {"a": 2.694, "b": 3.711, "c": 5.286}, "sites": [["Ni", "2a", 0.25, 0.25, 0.1226], ["Pt", "2a", 0.25, 0.25, 0.645]], "relaxed_in": "r²SCAN", "before_relaxation": {"source": "a calculated one from the Alexandria database", "space_group": "Pmmn", "origin_choice": 2, "cell": {"a": 2.705, "b": 3.741, "c": 5.357}, "sites": [["Ni", "2a", 0.25, 0.25, 0.1209], ["Pt", "2a", 0.25, 0.25, 0.6437]]}}, "values": {"formation_energy_eV_per_atom": -0.072, "energy_above_hull_meV_per_atom": 60, "cohesive_energy_eV_per_atom": 5.24, "band_gap_eV": 0.0, "states_at_fermi_level_per_eV_per_atom": 1.11, "unenhanced_sommerfeld_coefficient_mJ_per_K2_per_mol_of_atoms": 2.61, "density_g_per_cm3": 15.95, "volume_Å3_per_atom": 13.21, "magnetic_order": "ferromagnetic", "kind_of_order_is_decided_in_this_method": true, "net_moment_μB_per_formula_unit": 1.27, "formation_energy_with_spin_orbit_eV_per_atom": -0.065, "band_gap_with_spin_orbit_eV": 0.0, "states_at_fermi_level_with_spin_orbit_per_eV_per_atom": 1.14, "dimensions_of_bonding": 3, "is_polar": false, "nearest_neighbours_Å": {"Ni–Pt": 2.52}, "neighbours": {"Ni": "6 Pt (1 at 2.52, 4 at 2.60 and 1 at 2.76 Å) and 6 Ni (4 at 2.63 and 2 at 2.69 Å) [cuboctahedron]", "Pt": "6 Ni (1 at 2.52, 4 at 2.60 and 1 at 2.76 Å) and 6 Pt (2 at 2.69 and 4 at 2.76 Å) [cuboctahedron]"}, "lowest_mixture_of_other_formulas": [{"formula": "Ni4Pt3", "space_group": "Immm", "share_of_atoms": 0.636, "formation_energy_eV_per_atom": -0.113, "structure_is_from": "Alexandria"}, {"formula": "Ni3Pt5", "space_group": "P4/mmm", "share_of_atoms": 0.364, "formation_energy_eV_per_atom": -0.125, "structure_is_from": "Alexandria"}], "energy_above_that_mixture_meV_per_atom": 46}, "measured": ["Measured on Pt0.5Ni0.5 (alloy, disordered fcc, Fm-3m): Sommerfeld coefficient 12.81 mJ/(K²·mol of atoms) (polycrystal, disordered, low-temperature specific heat).", "Measured on Pt0.5Ni0.5 (alloy, disordered fcc, Fm-3m): band gap 0 eV (a metal, no gap).", "Measured on NiPt (P4/mmm): formation enthalpy -19 kJ/mol (298 K, calorimetry).", "Measured on Ni0.5Pt0.5 (alloy, Fm-3m): saturation moment per atom 0.22 μB (average moment per atom).", "Measured on NiPt (disordered, Fm-3m): saturation moment per atom 0.25 μB (disordered, vibrating sample magnetometer)."], "notes_on_the_results": {"notes": ["The crystal lies 60 meV per atom above another structure of this formula, one from the Materials Project in space group P4/mmm. That structure has a formation energy of −0.132 eV per atom and 13.1 Å³ per atom, and is listed with 2 atoms in its primitive cell. On its own mesh of k-points, that structure's gap is zero in r²SCAN. The Materials Project or the COD lists a sample in that space group."]}, "run_times": {"relaxation_and_ground_state": ["The learned potential PET-OMat, first guess at the structure, which DFT may not use (4 atoms): 12 s on 4 vCPUs (AMD EPYC).", "r²SCAN single point, 12 runs: from 7 s (4 atoms, 864 k-points, light settings) to 21 s (8 atoms, 432 k-points, spin-polarised, light settings) on 4 vCPUs (AMD EPYC), summing to 2.9 min.", "r²SCAN single point, 13 runs (8 atoms, spin-polarised): from 6 s (432 k-points, light settings) to 24 s (2,090 k-points) on 16 vCPUs (AMD EPYC), summing to 2.2 min.", "r²SCAN relaxation, 5 runs (spin-polarised): from 12 s (8 atoms, 360 k-points, 6 steps) to 28 s (4 atoms, 4,180 k-points, 5 steps) on 16 vCPUs (AMD EPYC), summing to 96 s.", "r²SCAN single point (4 atoms, 864 k-points, spin-polarised, light settings): 20 s on 4 vCPUs (AMD EPYC).", "r²SCAN single point with band energies (4 atoms, 4,180 k-points, bands at 625 k-points, spin-polarised): 22 s on 16 vCPUs (AMD EPYC).", "r²SCAN single point with density of states (4 atoms, 2,592 k-points, spin-polarised): 13 s on 16 vCPUs (AMD EPYC).", "r²SCAN+SOC single point with density of states (4 atoms, 2,592 k-points): 4.8 min on 16 vCPUs (Intel Xeon).", "Together these used 2.7 vCPU-hours."]}}